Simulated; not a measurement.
{"title": "A matched pair for the selective deposition of HfO₂: Hf(NMe₂)₄, with EtOH as the inhibitor, on W(110) and on TiO₂", "precursor": "Hf(NMe₂)₄ [tetrakis(dimethylamido)hafnium]", "inhibitor": "EtOH [ethanol]", "co-reactant": "H₂O [water]", "series": ["Selective deposition: Hf(NMe₂)₄ [tetrakis(dimethylamido)hafnium], after each inhibitor, on two surfaces. The first is bare W(110), and the second is amorphous TiO₂ with 4.1 OH per nm²", "Selective deposition: Hf(NMe₂)₄ [tetrakis(dimethylamido)hafnium], after EtOH [ethanol], on two surfaces. The first is bare W(110), and the second is each member in turn"], "method": "Plane-wave PAW DFT, on periodic slabs. Learned potentials quenched any glass and proposed the poses and paths, and r²SCAN+rVV10 refined the lowest, so it gives the structures, bond lengths and charges. The other functionals' energies are single points on those structures, with hybrids only where the slab has a gap. A lower pose or path may exist, and only a few sorts of first reaction were searched. On a layer those were up to three sorts at what is left of the surface, and one attack on the inhibitor.", "known_errors": "Such calculations failed our test of whether they predict a measured selectivity. A kinetic rule, which we fixed beforehand, turned their energies into a call of growth on one surface, on the other, or with no selectivity. It was right for 22 of 50 published cases (44%), where always saying “no selectivity” is right for 25. Of the 25 selective cases it got 6 and had 3 backwards, and it called 9 of the other 25 selective. Where all the functionals agreed it was right for 19 of 38. On 24 further cases it got 11, as does that same guess. This tests the slabs, the energies and that rule together, and says nothing of any one energy's accuracy. The simpler comparisons of rates that are given here weren't tested themselves, and neither they nor the methods' agreement should be read as a forecast of whether or where a film grows. Each surface is one small, ideal patch, which is taken to stay as it is. A rate is that of the most reactive site that was found, however scarce, so a face with few such sites can seem as reactive as one with many. Steps, grain boundaries, dirt, later reactions, the precursor's decomposition in the gas and the growth of nuclei are left out, so a ratio of first steps' rates isn't a film's selectivity. This method's transition states missed our check against measurements: r²SCAN+rVV10 put 18 of 19, mostly of small molecules on silicon and metals, lower against the gas than experiments do, and was off by 0.38 eV on average (76% of their mean size, or 3.7 decades in a rate at 250 °C), and rev-vdW-DF2 by 0.30 eV (59%). A second check judged r²SCAN+rVV10's mean errors by pass marks that we fixed beforehand. Its measurements are mostly of small molecules, and its desorptions mostly of weakly bound ones, near 200 K. The 55 free-energy barriers to desorption from metals were 22% off, mostly too high, which passes, but is no better than guessing one value for all (rev-vdW-DF2 was 30% off, mostly too low, and misses). Without Au and Ag r²SCAN+rVV10's error is 32%, which would miss. The 31 on bare oxides and graphite were 18% off, which passes (rev-vdW-DF2 was 29% off, and misses). The 20 prefactors of desorption were 1.5 decades off, mostly too high, which only just passes, but is no better than guessing one value for all. The 16 free-energy barriers to a first reaction on metals were 26% off, mostly too low, which misses (rev-vdW-DF2 was 26% off, mostly too low, and misses). The 14 free-energy barriers to a layer's decomposition on metals were 51% off, mostly too high, which misses, and is no better than guessing one value for all (rev-vdW-DF2 was 50% off, and misses). The worst was four times too high, in a perfect layer that left its fragments no free site, and 3 more layers gave no value. The 10 chances that a precursor reacts at a collision were 4.2 decades off, too high in 8, which misses, and is no better than guessing one value for all (rev-vdW-DF2 was 4.0 decades off, too high in 8, and misses). About half of those references are our estimates from the dose that saturates a face, whereas the calculation is for its best site. The 12 chances that H₂ or CH₄ reacts at a collision with a metal were 1.6 decades off, too high in 12, which passes (rev-vdW-DF2 was 1.0 decades off, too high in 10, and passes). The 43 full layers' densities were 27% off, which misses. On metals the outcome was right for 42 of 43 molecules that react on heating, and 18 of 27 that leave whole, which misses. Another 5 of its slowest cases hadn't ended. No rate was checked for a precursor of Mo, Ru or Hf, on a native oxide, or for any precursor on a layer.", "definitions": "Energies are electronic ones, in eV, with no zero-point term. A binding energy, a top and a reaction energy count from the surface and the molecule apart, and are negative where they lie lower. A reaction's top is its highest saddle, or what stands in for one, and its products may lie higher still. Its barrier is that top above the whole molecule's bound state, as it's given. No barrier was searched between that state and the gas or a path's start, so the desorption barrier is taken as the binding's size. A reaction's values are those of the site where its path was followed, and its product may lie lower at another. A table of the fastest reaction's rates takes each method's own fastest at each temperature. But on a layer each reaction's way in from the gas was followed too, and gives the top where it's the harder step. A layer's loss counts from the intact layer, with any co-reactant apart. It's that of one of the better-held molecules, so a weaker one may go sooner, and the last ones later. A method that has no value for it is given r²SCAN+rVV10's in the fates. Those and the uptakes are a freshly dosed layer's, before any co-reactant. A star marks what is bound to the surface, and ·H a molecule or ligand that has taken up a hydrogen.", "rates": {"about": "Rates are by transition-state theory, from each named method's energies on r²SCAN+rVV10's structures, with a value for each temperature. The spread is the range of the methods' logarithms. rev-vdW-DF2 and optB88-vdW are close kin, so their agreement shows little. Gases are ideal, with their translation, rigid rotation, symmetry number and spin. Calculated vibrations are r²SCAN+rVV10's harmonic ones, of the whole molecule and of the surface's light atoms that it engages. A small imaginary one counts as real, and any under 50 cm⁻¹ is raised to that. Estimated vibrations come from a rule of ours, which turns a gas's rigid motions into soft vibrations and is fitted to calculated ones, so their prefactors are only typical ones. On 919 calculated states, most of them outside that fit, it misses the free energy's thermal part by 12% on average (about 13-fold in a rate at 280 °C), and by far more with bulky ligands, so it's shifted to match a like calculated state where there is one. For a bulky precursor that is bonded or reacting on an insulator's layer, that shift instead comes from fits of ours to how tightly its structure is held, made on about 4,000 calculated states. With each face left out in turn, they miss those states' thermal part by 5% on average (about threefold in a rate at 250 °C). They're less sure in the most crowded states, and at a top that is no saddle. On a conductor's layer the same fits are used, and are less sure, since they were made on insulators. They're corrected there by half of their mean miss on the clean face, for that precursor or else for others. Every site is taken to cover 0.2 nm², to match the calculated one, to ignore its neighbours and to trap each molecule that strikes it while it's empty. Desorption follows from that by detailed balance. “At once” marks a constant over kT/h, about 10¹³ s⁻¹, where this theory fails and no spread is given. A reaction's rate is how fast an unreacted site is converted for good, if that were its only reaction. A product can fall back until its by-product leaves, or until a further step uses it up, which is assumed to take a second. Only the time that a site spends unreacted is counted, so a rate can exceed that step's. A layer's group that leaves as a molecule counts as lost only once it's in the gas. An H atom that splits off an arriving molecule on a metal is assumed not to return. The rate includes the wait for a molecule, so it can't exceed the collisions, and methods that all reach that limit may still differ on the barrier. Tunnelling, other conformers and a weakly bound molecule's free gliding are left out, so the spread isn't the whole error. These are single steps on an ideal face, and not rates of growth.", "celsius": [150, 250, 350], "pressures_Pa": {"precursor": 10, "inhibitor": 100, "co-reactant": 100}}, "surfaces": {"W(110)": {"is": "bare W(110)", "work_function_eV": {"r²SCAN+rVV10": 4.99}}, "TiO₂": {"is": "amorphous TiO₂ with 4.1 OH per nm²", "note": "This is one patch of 1.5 nm² of one glass, whose sites differ from each other and from other patches'. It has a hollow about 5 Å deep. In r²SCAN+rVV10 its three water molecules gain 1.35, 1.05 and 0.44 eV in turn, so the last is too weakly bound to stay even in moist air, and the second would probably desorb in a hot, dry reactor.", "slab's_band_edges_from_the_vacuum_eV": {"r²SCAN+rVV10": {"highest_filled": -7.82, "lowest_empty": -4.6}, "HSE06-D3(BJ)": {"highest_filled": -8.55, "lowest_empty": -4.15}}}}, "precursor_on_the_clean_surfaces": {"W(110)": {"cell": "1.13 nm², 64 atoms before the gas, 3×3 k-points and 510 eV", "whole_molecule": {"held_by": "3 bonds between its Hf and the face's W and 3 bonds between its N and the face's W", "shortest_distances_Å": {"its Hf to the face's W": 2.97, "its N to the face's W": 2.3}, "its_most_stretched_bond": "Hf–N, by 7%", "bader_charge_of_the_bound_molecule_e": -0.37, "binding_energy_eV": {"r²SCAN+rVV10": -4.02, "rev-vdW-DF2": -3.41, "optB88-vdW": -3.36, "spread": "0.66 eV (16%)"}, "vibrations": "calculated", "desorption": {"log10_prefactor_per_second_at_250_C": 23.8, "log10_rate_constant_per_second": {"r²SCAN+rVV10": [-23.7, -14.6, -8.5], "rev-vdW-DF2": [-16.6, -8.8], "optB88-vdW": [-15.9, -8.3, -3.2]}}}, "fastest_reaction_by_r²SCAN+rVV10_at_250_C": {"equation": "Hf(NMe₂)₄ → C₈H₂₃HfN₄* + H*, by C–H scission", "sort": "scission of one of its C–H bonds", "lengths_at_its_top_Å": {"C–H, parting": 1.48}, "bader_charge_of_the_gas's_atoms_at_its_end_e": -1.24, "barrier_eV": {"r²SCAN+rVV10": 0.4, "rev-vdW-DF2": 0.37, "optB88-vdW": 0.44, "spread": "0.07 eV (18%)"}, "vibrations": "calculated", "log10_prefactor_per_second_at_250_C": 13.2}, "log10_rate_of_the_fastest_reaction_per_site_per_second": {"r²SCAN+rVV10": [4.1, 4.1, 4.0], "rev-vdW-DF2": [4.1, 4.1, 4.0], "optB88-vdW": [4.1, 4.1, 4.0], "spread": [0.0, 0.0, 0.0]}, "other_reactions": [{"equation": "Hf(NMe₂)₄ → Hf(NMe₂)₃* + NMe₂*", "doubts": ["Some of these results are doubtful; see the notes after them."], "notes_on_the_results": {"doubts": ["At 250 °C its product mostly falls back.", "One of its bonds parts where no saddle was located, so its saddle is that of another stage."]}}]}, "TiO₂": {"cell": "1.46 nm², 117 atoms before the gas, 1×1 k-points and 540 eV", "whole_molecule": {"held_by": "2 bonds between its Hf and the face's O and 2 bonds between its N and the face's Ti", "shortest_distances_Å": {"its Hf to the face's O": 2.23, "its N to the face's Ti": 2.18}, "its_most_stretched_bond": "Hf–N, by 9%", "bader_charge_of_the_bound_molecule_e": 0.35, "binding_energy_eV": {"r²SCAN+rVV10": -2.51, "rev-vdW-DF2": -2.01, "optB88-vdW": -2.36, "HSE06-D3(BJ)": -2.49, "spread": "0.50 eV (20%)"}, "vibrations": "calculated", "desorption": {"log10_prefactor_per_second_at_250_C": 24.6, "log10_rate_constant_per_second": {"r²SCAN+rVV10": [-3.0, 2.3, 5.8], "rev-vdW-DF2": [2.9, 7.0, 9.8], "optB88-vdW": [-1.3, 7.0], "HSE06-D3(BJ)": [-2.9, 2.4, 5.9]}}}, "fastest_reaction_by_r²SCAN+rVV10_at_250_C": {"equation": "O–H* + Hf(NMe₂)₄ → O–Hf(NMe₂)₃* + HNMe₂", "sort": "exchange of its NMe₂ with the face's O–H", "lengths_at_its_top_Å": {"O–H, parting": 1.0, "H–N, forming": 1.8, "Hf–O, forming": 2.43}, "barrier_eV": {"r²SCAN+rVV10": 0.32, "rev-vdW-DF2": 0.24, "optB88-vdW": 0.19, "HSE06-D3(BJ)": 0.17, "spread": "0.15 eV (47%)"}, "reaction_energy_with_the_by_product_in_the_gas_eV": {"r²SCAN+rVV10": -1.97, "rev-vdW-DF2": -1.65, "optB88-vdW": -1.91, "HSE06-D3(BJ)": -2.11, "spread": "0.46 eV (23%)"}, "desorption_barrier_of_the_by_product_eV": {"r²SCAN+rVV10": 1.4, "rev-vdW-DF2": 1.25, "optB88-vdW": 1.41, "HSE06-D3(BJ)": 1.38, "spread": "0.16 eV (11%)"}, "vibrations": "calculated", "log10_prefactor_per_second_at_250_C": 14.7}, "log10_rate_of_the_fastest_reaction_per_site_per_second": {"r²SCAN+rVV10": [4.1, 4.1, 4.0], "rev-vdW-DF2": [4.1, 4.1, 4.0], "optB88-vdW": [4.1, 4.1, 4.0], "HSE06-D3(BJ)": [4.1, 4.1, 4.0], "spread": [0.0, 0.0, 0.0]}, "other_reactions": [{"equation": "Hf(NMe₂)₄ → Hf(NMe₂)₃* + NMe₂*", "notes_on_the_results": {"doubts": ["At 250 °C its product mostly falls back."]}}]}}, "inhibitor_on_the_clean_surfaces": {"W(110)": {"cell": "1.13 nm², 64 atoms before the gas, 3×3 k-points and 540 eV", "whole_molecule": {"held_by": "1 bond between its O and the face's W", "shortest_distances_Å": {"its O to the face's W": 2.19}, "bader_charge_of_the_bound_molecule_e": 0.0, "binding_energy_eV": {"r²SCAN+rVV10": -1.14, "rev-vdW-DF2": -0.96, "optB88-vdW": -1.0, "spread": "0.18 eV (16%)"}, "vibrations": "calculated", "desorption": {"log10_prefactor_per_second_at_250_C": 16.3, "log10_rate_constant_per_second": {"r²SCAN+rVV10": [4.0, 6.3, 7.9], "rev-vdW-DF2": [6.1, 8.0, 9.4], "optB88-vdW": [5.6, 7.7, 9.1], "spread": [2.1, 1.5]}}}, "fastest_reaction_by_r²SCAN+rVV10_at_250_C": {"equation": "EtOH → OEt* + H*, by O–H scission", "sort": "scission of its O–H bond", "lengths_at_its_top_Å": {"O–H, parting": 1.18}, "bader_charge_of_the_gas's_atoms_at_its_end_e": -1.14, "barrier_eV": {"r²SCAN+rVV10": 0.31, "rev-vdW-DF2": 0.32, "optB88-vdW": 0.37, "spread": "0.06 eV (19%)"}, "top_eV": {"r²SCAN+rVV10": -0.83, "rev-vdW-DF2": -0.65, "optB88-vdW": -0.63, "spread": "0.20 eV (24%)"}, "reaction_energy_eV": {"r²SCAN+rVV10": -2.78, "rev-vdW-DF2": -2.43, "optB88-vdW": -2.44, "spread": "0.35 eV (13%)"}, "vibrations": "calculated", "log10_prefactor_per_second_at_250_C": 12.6}, "log10_rate_of_the_fastest_reaction_per_site_per_second": {"r²SCAN+rVV10": [5.6, 5.5, 5.5], "rev-vdW-DF2": [5.6, 5.5, 5.5], "optB88-vdW": [5.6, 5.5, 5.5], "spread": [0.0, 0.0, 0.0]}, "other_reactions": [{"equation": "EtOH → C₂H₅O* + H*, by C–H scission", "doubts": ["Some of these results are doubtful; see the notes after them."], "r²SCAN+rVV10": {"reaction_energy_eV": -1.9}, "notes_on_the_results": {"doubts": ["Its reaction energy is that of a lower form of the product, to which no way was calculated."]}}]}, "TiO₂": {"cell": "1.46 nm², 117 atoms before the gas, 1×1 k-points and 540 eV", "whole_molecule": {"held_by": "1 bond between its O and the face's Ti and 1 hydrogen bond between its H and the face's O", "shortest_distances_Å": {"its O to the face's Ti": 2.09, "its H to the face's O": 1.6}, "its_most_stretched_bond": "O–H, by 4%", "bader_charge_of_the_bound_molecule_e": 0.07, "binding_energy_eV": {"r²SCAN+rVV10": -1.24, "rev-vdW-DF2": -1.07, "optB88-vdW": -1.16, "HSE06-D3(BJ)": -1.18, "ωB97M-V": -1.2, "spread": "0.17 eV (14%)"}, "vibrations": "calculated", "desorption": {"log10_prefactor_per_second_at_250_C": 17.7, "log10_rate_constant_per_second": {"r²SCAN+rVV10": [4.1, 6.7, 8.5], "rev-vdW-DF2": [6.2, 8.4, 9.9], "optB88-vdW": [5.1, 7.5, 9.2], "HSE06-D3(BJ)": [4.9, 7.4, 9.0], "ωB97M-V": [4.7, 7.2, 8.8], "spread": [2.1, 1.4]}}}, "fastest_reaction_by_r²SCAN+rVV10_at_250_C": {"equation": "OH* + EtOH → OEt* + H₂O", "doubts": ["Some of these results are doubtful; see the notes after them."], "sort": "condensation of its O–H with the face's O–H group", "lengths_at_its_top_Å": {"O–H, parting": 4.64, "H–O, forming": 0.97, "Ti–O, forming": 1.77}, "barrier_eV": {"r²SCAN+rVV10": 0.64, "rev-vdW-DF2": 0.46, "optB88-vdW": 0.48, "HSE06-D3(BJ)": 0.65, "ωB97M-V": 0.7, "spread": "0.24 eV (37%)"}, "top_eV": {"r²SCAN+rVV10": -0.6, "rev-vdW-DF2": -0.61, "optB88-vdW": -0.68, "HSE06-D3(BJ)": -0.53, "ωB97M-V": -0.5, "spread": "0.18 eV (30%)"}, "desorption_barrier_of_the_by_product_eV": {"rev-vdW-DF2": 0.64, "optB88-vdW": 0.7, "HSE06-D3(BJ)": 0.68, "ωB97M-V": 0.74}, "vibrations": "calculated", "log10_prefactor_per_second_at_250_C": 14.0, "notes_on_the_results": {"doubts": ["Another proposed path, which might be lower, came to nothing in DFT.", "Its saddle is very loose, or another motion's."]}}, "log10_rate_of_the_fastest_reaction_per_site_per_second": {"rev-vdW-DF2": [4.8, 4.8, 4.7], "optB88-vdW": [4.4, 4.8, 4.8], "HSE06-D3(BJ)": [2.7, 3.8], "ωB97M-V": [1.6, 2.9, 3.2]}, "other_reactions": [{"equation": "EtOH → OEt* + H*, by O–H scission", "doubts": ["Some of these results are doubtful; see the notes after them."], "r²SCAN+rVV10": {"reaction_energy_eV": -0.66}, "notes_on_the_results": {"doubts": ["At 250 °C its product mostly falls back.", "Its saddle is very loose, or another motion's."]}}]}}, "inhibitor_layers": {"W(110)": {"form": "a layer of C₂H₅O from EtOH, held by O–W bonds (EtOH → C₂H₅O* + ½ H₂)", "molecules_in_the_cell": 10, "molecules_per_nm2": 6.7, "height_Å": 4.8, "bonds_to_the_face": {"O–W": {"for_each_molecule": 2.0, "mean_Å": 2.15}}, "share_of_the_face_hidden_from_above": 0.98, "widest_opening_from_above_Å": 0.6, "widest_opening_with_one_missing_Å": 1.3, "energy_of_adding_the_first_eV": {"r²SCAN+rVV10": -1.84, "rev-vdW-DF2": -1.68, "optB88-vdW": -1.75, "spread": "0.16 eV (9%)"}, "loss_by_heat": {"equation": "C₂H₅O* → C₂H₅* + O*", "doubts": ["Some of these results are doubtful; see the notes after them."], "top_eV": {"r²SCAN+rVV10": 0.79, "rev-vdW-DF2": 0.81, "optB88-vdW": 0.82, "spread": "0.03 eV (4%)"}, "reaction_energy_eV": {"r²SCAN+rVV10": -1.39, "rev-vdW-DF2": -1.13, "optB88-vdW": -1.13, "spread": "0.26 eV (19%)"}, "vibrations": "calculated and estimated", "log10_rate_of_crossing_its_top_per_molecule_per_second": {"r²SCAN+rVV10": [4.7, 6.3, 7.5], "rev-vdW-DF2": [4.4, 6.1, 7.3], "optB88-vdW": [4.2, 6.0, 7.2], "spread": [0.5, 0.3, 0.3]}, "notes_on_the_results": {"doubts": ["In C₂H₅O* → C₂H₅* + O* nothing was followed to the gas. Its products lie where the path ended, which may be far above their lowest places. So the molecule may decompose nearly as fast as it crosses that top.", "A path with a saddle 0.19 eV lower was passed over, for its poorer product or its other stages.", "The layer is crowded, in that its weakest molecule gains 1.1 eV less than a lone one in r²SCAN+rVV10. Any one molecule's loss can relieve that, so a fast loss may only thin the layer."]}}, "loss_by_H₂O": {"equation": "C₂H₅O* + H₂O → EtOH + OH*", "doubts": ["Some of these results are doubtful; see the notes after them."], "top_eV": {"r²SCAN+rVV10": -0.53, "rev-vdW-DF2": -0.34, "optB88-vdW": -0.36, "spread": "0.19 eV (36%)"}, "reaction_energy_with_the_by_product_in_the_gas_eV": {"r²SCAN+rVV10": -0.55, "rev-vdW-DF2": -0.47, "optB88-vdW": -0.39, "spread": "0.16 eV (29%)"}, "vibrations": "calculated", "log10_rate_per_molecule_per_second": {"r²SCAN+rVV10": [5.8, 5.6, 5.3], "rev-vdW-DF2": [5.2, 4.6, 4.0], "optB88-vdW": [5.4, 4.7, 4.2], "spread": [0.6, 1.0, 1.3]}, "notes_on_the_results": {"doubts": ["This is of H₂O's binding. The face has rearranged under the bound molecule, in that 1 of its W–O bonds parted. The binding includes that, and no barrier to it was searched for.", "The layer is crowded, in that its weakest molecule gains 1.1 eV less than a lone one in r²SCAN+rVV10. Any one molecule's loss can relieve that, so a fast loss may only thin the layer."]}}}, "TiO₂": {"form": "a layer of C₂H₅O from EtOH, held by O–Ti bonds, in place of some of the face's OH (EtOH + OH* → C₂H₅O* + H₂O)", "doubts": ["Some of these results are doubtful; see the notes after them."], "molecules_in_the_cell": 6, "molecules_per_nm2": 4.1, "bonds_to_the_face": {"O–Ti": {"for_each_molecule": 1.5, "mean_Å": 1.95}}, "share_of_the_face_hidden_from_above": 0.69, "widest_opening_from_above_Å": 3.2, "widest_opening_with_one_missing_Å": 3.3, "energy_of_adding_the_first_eV": {"r²SCAN+rVV10": -0.41, "rev-vdW-DF2": -0.41, "optB88-vdW": -0.5, "HSE06-D3(BJ)": -0.46, "ωB97M-V": -0.4, "spread": "0.10 eV (24%)"}, "loss_by_heat": {"equation": "C₂H₅O* → C₂H₄ + O* + H*", "doubts": ["Some of these results are doubtful; see the notes after them."], "top_eV": {"r²SCAN+rVV10": 1.59, "rev-vdW-DF2": 1.57, "optB88-vdW": 1.65, "HSE06-D3(BJ)": 1.6, "ωB97M-V": 1.75, "spread": "0.18 eV (11%)"}, "reaction_energy_with_the_by_product_in_the_gas_eV": {"r²SCAN+rVV10": 0.77, "rev-vdW-DF2": 0.7, "optB88-vdW": 0.8, "HSE06-D3(BJ)": 0.86, "ωB97M-V": 0.7, "spread": "0.16 eV (21%)"}, "vibrations": "calculated", "log10_rate_per_molecule_per_second": {"r²SCAN+rVV10": [-5.1, -1.8, 0.5], "rev-vdW-DF2": [-4.9, -1.6, 0.6], "optB88-vdW": [-5.8, -2.3, 0.0], "HSE06-D3(BJ)": [-5.2, -1.9, 0.4], "ωB97M-V": [-7.0, -3.3, -0.8], "spread": [2.1, 1.4]}, "notes_on_the_results": {"doubts": ["The layer is crowded, in that its weakest molecule gains 0.5 eV less than a lone one in r²SCAN+rVV10. Any one molecule's loss can relieve that, so a fast loss may only thin the layer."]}}, "loss_by_H₂O": {"equation": "C₂H₅O* + H₂O → EtOH + OH*", "doubts": ["Some of these results are doubtful; see the notes after them."], "top_eV": {"r²SCAN+rVV10": -0.07, "rev-vdW-DF2": 0.07, "optB88-vdW": 0.05, "HSE06-D3(BJ)": 0.04, "ωB97M-V": 0.05, "spread": "0.14 eV"}, "reaction_energy_with_the_by_product_in_the_gas_eV": {"r²SCAN+rVV10": 0.34, "rev-vdW-DF2": 0.36, "optB88-vdW": 0.48, "HSE06-D3(BJ)": 0.32, "ωB97M-V": 0.36, "spread": "0.16 eV (47%)"}, "vibrations": "calculated", "log10_rate_per_molecule_per_second": {"r²SCAN+rVV10": [2.3, 2.4, 2.3], "rev-vdW-DF2": [0.9, 1.0, 1.1], "optB88-vdW": [0.7, 1.2, 1.3], "HSE06-D3(BJ)": [1.3, 1.3, 1.4], "ωB97M-V": [1.2, 1.3, 1.3], "spread": [1.6, 1.4, 1.2]}, "notes_on_the_results": {"doubts": ["The layer is crowded, in that its weakest molecule gains 0.5 eV less than a lone one in r²SCAN+rVV10. Any one molecule's loss can relieve that, so a fast loss may only thin the layer."]}}, "notes_on_the_results": {"doubts": ["Its first molecule's energy is -0.41 eV in r²SCAN+rVV10, where the separate calculation of its reactions on the clean face gave +0.13, at another site or in another pose or cell."]}}}, "precursor_on_a_full_layer": {"W(110)": {"note": "These take the layer as given, though r²SCAN+rVV10 doesn't show it to stay at 150 or 250 or 350 °C.", "cell": "1.48 nm², with 164 atoms in the slab and its layer, 2×2 k-points and a cutoff of 540 eV", "whole_molecule": {"held_by": "no bond or hydrogen bond, going by distances", "shortest_distances_Å": {"its Hf to an inhibitor's H": 3.27}, "height_of_its_Hf_above_the_undisturbed_layer's_highest_heavy_atom_Å": 3.2, "bader_charge_of_the_bound_molecule_e": 0.02, "binding_energy_eV": {"r²SCAN+rVV10": -0.73, "rev-vdW-DF2": -0.61, "optB88-vdW": -0.92, "spread": "0.31 eV (42%)"}, "vibrations": "estimated", "desorption": {"log10_rate_constant_per_second": {"r²SCAN+rVV10": [11.7, "at once", "at once"], "rev-vdW-DF2": ["at once", "at once", "at once"], "optB88-vdW": [9.4, 11.3, 12.5]}}}, "fastest_reaction_by_r²SCAN+rVV10_at_250_C": {"equation": "Hf(NMe₂)₄ → C₈H₂₃HfN₄* + H*, by C–H scission", "doubts": ["Some of these results are doubtful; see the notes after them."], "sort": "scission of one of its C–H bonds", "lengths_at_its_top_Å": {"C–H, parting": 1.79}, "barrier_eV": {"r²SCAN+rVV10": 2.17, "rev-vdW-DF2": 2.37, "optB88-vdW": 2.38, "spread": "0.21 eV (10%)"}, "top_eV": {"r²SCAN+rVV10": 1.44, "rev-vdW-DF2": 1.76, "optB88-vdW": 1.46, "spread": "0.32 eV (22%)"}, "reaction_energy_eV": {"r²SCAN+rVV10": 0.33, "rev-vdW-DF2": 0.55, "optB88-vdW": 0.28, "spread": "0.27 eV (82%)"}, "vibrations": "estimated", "log10_prefactor_per_second_at_250_C": 10.1, "notes_on_the_results": {"doubts": ["Its saddle wasn't followed down to the reactants and the products.", "Its product has a HfC₈H₂₃N₄ with no bond to the face or the layer. Whether that would stay wasn't calculated.", "The search moved inhibitors by up to 1.5 Å across the face, and the energies include that. No barrier to those moves was calculated, so the layer may block more than this shows."]}}, "log10_rate_of_the_fastest_reaction_per_site_per_second": {"r²SCAN+rVV10": [-20.9, -17.9, -15.9], "rev-vdW-DF2": [-24.8, -21.0, -18.5], "optB88-vdW": [-21.2, -18.1, -16.0], "spread": [3.9, 3.1, 2.6]}, "other_reactions": [{"equation": "Hf(NMe₂)₄ → Hf(NMe₂)₃* + NMe₂*", "doubts": ["Its way in between the inhibitors wasn't followed all the way from the gas, and may have a higher point.", "Some of these results are doubtful; see the notes after them."], "r²SCAN+rVV10": {"reaction_energy_eV": 2.04}, "notes_on_the_results": {"doubts": ["Its product has a HfC₆H₁₈N₃ with no bond to the face or the layer. Whether that would stay wasn't calculated.", "The search moved inhibitors by up to 2.9 Å across the face, and the energies include that. No barrier to those moves was calculated, so the layer may block more than this shows."]}}, {"equation": "[C₂H₅O]* + Hf(NMe₂)₄ → NMe₂* + [C₂H₅O]Hf(NMe₂)₃, where the inhibitor's group is in square brackets", "doubts": ["Some of these results are doubtful; see the notes after them."], "r²SCAN+rVV10": {"reaction_energy_with_the_by_product_in_the_gas_eV": -0.06}, "notes_on_the_results": {"doubts": ["Its saddle wasn't followed down to the reactants and the products.", "The surface without what leaves was built afresh from the undisturbed layer, which gave a lower form than the search's own. No path to that form was searched."]}}]}, "TiO₂": {"note": "These take the layer as given, though r²SCAN+rVV10 doesn't show it to stay at 350 °C.", "cell": "1.46 nm², with 153 atoms in the slab and its layer, 1×1 k-points and a cutoff of 540 eV", "not_searched": ["The layer leaves no site for exchange of its NMe₂ with the face's O–H.", "The clean face's reaction Hf(NMe₂)₄ → Hf(NMe₂)₃* + NMe₂* wasn't searched here."], "whole_molecule": {"held_by": "bonding of its Hf to an inhibitor's O and bonding of its N to the face's Ti", "shortest_distances_Å": {"its N to the face's Ti": 2.13, "its Hf to an inhibitor's O": 2.19}, "height_of_its_Hf_above_the_undisturbed_layer's_highest_heavy_atom_Å": 0.2, "bader_charge_of_the_bound_molecule_e": 0.15, "binding_energy_eV": {"rev-vdW-DF2": -1.34, "optB88-vdW": -1.81, "HSE06-D3(BJ)": -1.67}, "vibrations": "estimated", "desorption": {"log10_prefactor_per_second_at_250_C": 23.0, "log10_rate_constant_per_second": {"r²SCAN+rVV10": [4.1, 7.7, 10.2], "rev-vdW-DF2": [8.3, 11.2, 13.0], "optB88-vdW": [2.8, 6.7, 9.3], "HSE06-D3(BJ)": [4.4, 8.0, 10.4], "spread": [5.5, 4.5, 3.7]}}}, "fastest_reaction_by_r²SCAN+rVV10_at_250_C": {"equation": "[C₂H₅O]* + Hf(NMe₂)₄ → NMe₂* + [C₂H₅O]Hf(NMe₂)₃, where the inhibitor's group is in square brackets", "doubts": ["Some of these results are doubtful; see the notes after them."], "sort": "an attack at the O that anchors the inhibitor, with a ligand going to the face's Ti", "reaction_energy_with_the_by_product_in_the_gas_eV": {"r²SCAN+rVV10": -0.09, "rev-vdW-DF2": -0.08, "optB88-vdW": -0.08, "HSE06-D3(BJ)": -0.1, "spread": "0.02 eV"}, "vibrations": "estimated", "notes_on_the_results": {"doubts": ["Its energy rises all the way to its products, with no transition state.", "Other bonds changed too, or an inhibitor was pushed up, and the energies include that."]}}, "log10_rate_of_the_fastest_reaction_per_site_per_second": {"r²SCAN+rVV10": [3.8, 3.8, 3.7], "rev-vdW-DF2": [3.9, 3.8], "optB88-vdW": [2.8, 3.7], "HSE06-D3(BJ)": [3.9, 3.8, 3.7]}}}, "precursor_on_a_layer_with_one_molecule_missing": {"W(110)": {"note": "These take the layer as given, though r²SCAN+rVV10 doesn't show it to stay at 150 or 250 or 350 °C.", "cell": "1.48 nm², with 156 atoms in the slab and its layer, 2×2 k-points and a cutoff of 540 eV", "whole_molecule": {"held_by": "no bond or hydrogen bond, going by distances", "shortest_distances_Å": {"its N to an inhibitor's H": 2.54}, "height_of_its_Hf_above_the_undisturbed_layer's_highest_heavy_atom_Å": 3.5, "bader_charge_of_the_bound_molecule_e": 0.02, "binding_energy_eV": {"r²SCAN+rVV10": -0.71, "rev-vdW-DF2": -0.57, "optB88-vdW": -0.84, "spread": "0.27 eV (38%)"}, "vibrations": "estimated", "desorption": {"log10_rate_constant_per_second": {"r²SCAN+rVV10": [11.9, "at once", "at once"], "rev-vdW-DF2": ["at once", "at once", "at once"], "optB88-vdW": [10.4, 12.1, "at once"]}}}, "fastest_reaction_by_r²SCAN+rVV10_at_250_C": {"equation": "Hf(NMe₂)₄ → C₈H₂₃HfN₄* + H*, by C–H scission", "doubts": ["Some of these results are doubtful; see the notes after them."], "sort": "scission of one of its C–H bonds", "lengths_at_its_top_Å": {"C–H, parting": 1.89}, "barrier_eV": {"r²SCAN+rVV10": 1.36, "rev-vdW-DF2": 1.46, "optB88-vdW": 1.44, "spread": "0.10 eV (7%)"}, "reaction_energy_eV": {"r²SCAN+rVV10": 0.48, "rev-vdW-DF2": 0.84, "optB88-vdW": 0.58, "spread": "0.36 eV (75%)"}, "vibrations": "estimated", "log10_prefactor_per_second_at_250_C": 10.7, "notes_on_the_results": {"doubts": ["By r²SCAN+rVV10 at 250 °C its H could return within a second, so its rate holds only if that H is carried off.", "The search met a form of the layer that lies 0.21 eV below the one that it was given, and its energies count from that."]}}, "log10_rate_of_the_fastest_reaction_per_site_per_second": {"r²SCAN+rVV10": [-11.0, -9.8, -8.9], "rev-vdW-DF2": [-14.0, -12.3, -11.1], "optB88-vdW": [-10.7, -9.4, -8.6], "spread": [3.3, 2.9, 2.5]}, "notes_on_the_results": {"doubts": ["The search met a form of the layer that lies 0.21 eV below the one that it was given, and its energies count from that."]}}, "TiO₂": {"note": "These take the layer as given, though r²SCAN+rVV10 doesn't show it to stay at 350 °C.", "cell": "1.46 nm², with 147 atoms in the slab and its layer, 1×1 k-points and a cutoff of 540 eV", "not_searched": ["The clean face's reaction Hf(NMe₂)₄ → Hf(NMe₂)₃* + NMe₂* wasn't searched here."], "whole_molecule": {"held_by": "bonding of its N to the face's Ti, bonding of its Hf to an inhibitor's O and bonding of its Hf to the face's O", "shortest_distances_Å": {"its Hf to the face's O": 2.46, "its Hf to an inhibitor's O": 2.26, "its N to the face's Ti": 2.12}, "height_of_its_Hf_above_the_undisturbed_layer's_highest_heavy_atom_Å": -0.6, "bader_charge_of_the_bound_molecule_e": 0.17, "binding_energy_eV": {"r²SCAN+rVV10": -1.78, "rev-vdW-DF2": -1.35, "optB88-vdW": -1.86, "HSE06-D3(BJ)": -1.75, "spread": "0.51 eV (29%)"}, "vibrations": "estimated", "desorption": {"log10_prefactor_per_second_at_250_C": 23.7, "log10_rate_constant_per_second": {"r²SCAN+rVV10": [3.8, 7.6, 10.2], "rev-vdW-DF2": [8.9, 11.8, "at once"], "optB88-vdW": [2.8, 6.8, 9.5], "HSE06-D3(BJ)": [4.2, 7.9, 10.4], "spread": [6.1, 5.0, null]}}}, "fastest_reaction_by_r²SCAN+rVV10_at_250_C": {"equation": "[C₂H₅O]* + Hf(NMe₂)₄ → NMe₂* + [C₂H₅O]Hf(NMe₂)₃, where the inhibitor's group is in square brackets", "doubts": ["Its way in between the inhibitors wasn't followed all the way from the gas, and may have a higher point."], "sort": "an attack at the O that anchors the inhibitor, with a ligand going to the face's Ti", "reaction_energy_with_the_by_product_in_the_gas_eV": {"r²SCAN+rVV10": 0.02, "rev-vdW-DF2": 0.0, "optB88-vdW": 0.02, "HSE06-D3(BJ)": 0.03, "spread": "0.03 eV"}, "vibrations": "estimated", "notes_on_the_results": {"doubts": ["Its energy rises all the way to its products, with no transition state."]}}, "log10_rate_of_the_fastest_reaction_per_site_per_second": {"r²SCAN+rVV10": [2.5, 3.0, 3.0], "rev-vdW-DF2": [3.2, 3.2, 3.1], "optB88-vdW": [3.0, 3.0], "HSE06-D3(BJ)": [2.6, 2.9, 2.9]}, "other_reactions": [{"equation": "O–H* + Hf(NMe₂)₄ → O–Hf(NMe₂)₃* + HNMe₂", "r²SCAN+rVV10": {"reaction_energy_with_the_by_product_in_the_gas_eV": -1.54}}]}}, "comparison": {"about": "These are calculated steps on ideal slabs, and no forecast of whether or where a film grows, even where the methods agree. A rule that we built on such steps called 22 of 50 published cases of selective deposition rightly (44%), where always saying “no selectivity” gets 25. What follows comes from the same states as the rates above. The precursor's uptake is how often an empty site gains it for at least a second. Where the bound molecule stays that long, every collision is assumed to count, less any that a calculated saddle before that state turns back. Otherwise it's the collisions times the chance of its likeliest reaction that leaves its central atom there. It has a range where a product can fall back or carry that atom off, or where the whole molecule, if it ignored its neighbours, would fill most sites but leaves within a second, as the further step that uses that state up takes a second or no time. Where r²SCAN+rVV10 has a by-product leave within that second, its calculated exit is the further step, and gives no range. By our own criterion the inhibitor stays where a lone molecule takes the layer's form within 100 s at 100 Pa, and then can't return to the gas within a second. A form that loses an H to a metal, or an acidic one to a bare metallic nitride's N or a metal's adsorbed O (whose hop to the metal is assumed), stays instead unless it's over 0.2 eV uphill in free energy, with that H adsorbed or gone as H₂ at 0.1 Pa, and always where we lack the H's energy. The layer is then taken to be complete, unless heat removes one of its molecules, or takes one over the top of a scission on a metal (other than a β hydrogen's), within a second, which may only thin it, and the precursor then has no rate. Nor has it where a form that wouldn't last crosses such a top, or loses one of two fragments other than H, sooner than it returns to the gas. Otherwise, where no form stays the surface is taken to be clean, though a few molecules may still break there, and where only another form does, whose layer wasn't calculated, the precursor has no rate. A layer is full by our own cut-off on what a further molecule gains, and a missing molecule's site is as it was before the inhibitor came. Further bonds, cross-links and reactions of a molecule's leftover ligands are left out, and only a few sorts of loss were searched. A form that has given off a by-product is assumed not to return, though on a hydroxylated oxide it might, by taking a neighbouring OH's proton.", "the_inhibitor's_fate": {"W(110)": {"r²SCAN+rVV10": ["thins or decomposes", "thins or decomposes", "thins or decomposes"], "rev-vdW-DF2": ["thins or decomposes", "thins or decomposes", "thins or decomposes"], "optB88-vdW": ["thins or decomposes", "thins or decomposes", "thins or decomposes"]}, "TiO₂": {"r²SCAN+rVV10": ["stays", "stays", "thins or decomposes"], "rev-vdW-DF2": ["stays", "stays", "thins or decomposes"], "optB88-vdW": ["stays", "stays", "thins or decomposes"], "HSE06-D3(BJ)": ["stays", "stays", "thins or decomposes"], "ωB97M-V": ["stays", "stays", "stays"]}}, "log10_of_the_precursor's_uptake_on_W(110)_over_that_on_TiO₂": {"without the inhibitor": {"r²SCAN+rVV10": [0.0, 0.0, 0.0], "rev-vdW-DF2": [0.0, 0.0, 0.0], "optB88-vdW": [0.0, 0.0, 0.0], "spread": [0.0, 0.0, 0.0]}}, "at_250_C": {"the inhibitor": "By r²SCAN+rVV10, on W(110) the inhibitor thins or decomposes, and on TiO₂ it stays. On W(110) heat breaks up a better-held molecule of the layer in very roughly 10^-6 s (C₂H₅O* → C₂H₅* + O*, -1.4 eV), though its fragments may rejoin. What that leaves can differ from the calculated gap. On W(110) H₂O removes a better-held molecule of the layer in about 10^-6 s (C₂H₅O* + H₂O → EtOH + OH*, -0.5 eV), which may only thin it, as it's crowded. What that leaves can differ from the calculated gap. On TiO₂ heat removes a better-held molecule of the layer in about 10^2 s (C₂H₅O* → C₂H₄ + O* + H*, +0.8 eV), which may only thin it, as it's crowded. What that leaves can differ from the calculated gap. On TiO₂ H₂O removes a better-held molecule of the layer in about 10^-2 s (C₂H₅O* + H₂O → EtOH + OH*, +0.3 eV). What that leaves can differ from the calculated gap.", "without the inhibitor": "By r²SCAN+rVV10, on W(110) the precursor binds by 4.0 eV and stays, and is assumed to be taken up at every collision, which is an upper limit, as any barrier on its way in is left out. On TiO₂ the precursor is taken up by reacting (O–H* + Hf(NMe₂)₄ → O–Hf(NMe₂)₃* + HNMe₂), at about 10^4 s⁻¹. Its calculated uptake is within tenfold on the two by all 3 methods. It's over 1 s⁻¹ on both by all 3 methods."}}, "run_times": {"about": "Measured hours of all the calculations that this pair draws on, most of which other records share. A card is a GPU.", "programs": ["dft", "dft", "PET-MAD-S 1.6.0", "simple-dftd3 1.7"], "r²SCAN+rVV10": {"core_hours": 2056.47}, "rev-vdW-DF2": {"core_hours": 210.49}, "optB88-vdW": {"core_hours": 211.12}, "HSE06-D3(BJ)": {"core_hours": 115.57, "card_hours": 0.15}, "ωB97M-V": {"core_hours": 127.23, "card_hours": 0.22}, "searches, and other runs": {"core_hours": 881.18, "card_hours": 0.32}}}